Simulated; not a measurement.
{"property": "adsorption energy", "adsorbate": "AlCl3", "adsorbate_name": "aluminium trichloride", "adsorbate_formula": "AlCl3", "surface": "bare bixbyite In₂O₃(111)", "series": ["Adsorption of the methylaluminium chlorides on bare bixbyite In₂O₃(111), changing the number of Cl", "Adsorption of compounds of Al on bare bixbyite In₂O₃(111), changing the ligands", "Adsorption of the compounds MCl3 on bare bixbyite In₂O₃(111), changing the central atom M", "Adsorption of AlCl3 on bare oxides, changing the oxide", "Adsorption of AlCl3 on bixbyite In₂O₃(111), changing how the surface is ended"], "definition": "The energy of the slab with one adsorbate, less those of the relaxed clean slab and the free adsorbate, so that a negative one means binding. It has no zero-point, thermal or spin–orbit term.", "method": "Plane-wave PAW DFT in our DFT code, with a dipole correction and Gaussian smearing of 0.01 eV, extrapolated to none. r²SCAN+rVV10 relaxed the slabs at a cutoff of 570 eV with the Γ point. rev-vdW-DF2, RPBE-D3, HSE06-D3 and ωB97M-V are self-consistent single points on those structures, at 510 eV (570 for ωB97M-V). D3 is the dftd3 library's, with zero damping for RPBE and Becke–Johnson damping for HSE06. VASP 6.6.1 repeated the main single points at 600 eV, from two starts of the spins and with a free moment. The free adsorbate is in a box, at Γ. Our DFT code's cutoffs are the middle of a smooth edge, and its single points have its search for lower electronic states. The slab's runs have no spin, and that with the adsorbate was tested for a magnetic state.", "slab": "The slab was cut from the bulk crystal, with 3 trilayers, of which the lowest is held. Its back is bare and relaxed. Its cell has 72 O and 48 In, and one adsorbate on one side, which is 0.56 per nm².", "search": "The learned potential PET-MAD with D3 and another learned potential proposed poses from 208 starts and 48 further moves. DFT took a few steps in 10 trials, and went on to relax 2. The search was for the whole molecule, and didn't look for its reactions, whose products may lie much lower. Starts were put in contact, so a barrier may lie between the gas and a structure here.", "known_errors": "Against 25 measured energies of small molecules on bare MgO, TiO₂ and ZnO, r²SCAN+rVV10 passed our check. It missed them by 0.12 eV on average (20% of their mean), always binding too strongly, and changes between like cases by 0.08 eV (23%). The other methods' errors in the energies were 9% in rev-vdW-DF2, 17% in RPBE-D3, 24% in HSE06-D3 and 19% in ωB97M-V. None of those adsorbates had Al or Cl, so this case counts as unchecked. In 76 adsorptions of molecules on silicon and, less often, its oxide and nitride, mostly weak ones, the mean differences from our values corrected to CCSD(T) were 8% (0.05 eV) for r²SCAN+rVV10, 10% for rev-vdW-DF2, 12% for ωB97M-V, 15% for RPBE-D3 and 17% for HSE06-D3. In 70 random cases, two searches that were at least as thorough as this one differed by over 0.05 eV in five (by up to 1.2 eV, or about 50%), and in a sixth only one of them found a minimum with the molecule whole. So a lower structure is missed in a few per cent or more. In 25 cases, 1.3 to 2 times the area moved the energy by 0.02 eV on average (1%), and 0.19 at most. In 27 cases on nine crystalline faces, a slab half as thick again moved it by 0.01 eV on average (1%) and 0.08 at most, but on rutile TiO₂(110) the thickness moved it by up to 0.3 eV (12%).", "notes": ["The energies count from a single molecule, but its vapour can be largely dimers or larger clusters, from which it would bind less strongly."], "adsorption_energy_eV": {"r²SCAN+rVV10": -3.35, "rev-vdW-DF2": -2.88, "RPBE-D3": -2.74, "HSE06-D3": -3.51, "ωB97M-V": -3.45, "r²SCAN+rVV10 in VASP": -3.36}, "agreement": "The 5 functionals agree on the sign. They span 0.77 eV, or 23% of r²SCAN+rVV10's value.", "the_same_from_half_of_Al2Cl6_eV": {"r²SCAN+rVV10": -2.64, "rev-vdW-DF2": -2.25, "RPBE-D3": -2.17, "HSE06-D3": -2.8, "ωB97M-V": -2.76, "r²SCAN+rVV10 in VASP": -2.64}, "log10_of_the_desorption_rate_per_s": {"about": "Only an estimate, which takes the binding energy for the barrier. Its prefactor of 1e16 per second is assumed, and could be off by two or three powers of ten. Each 0.1 eV of error in the energy is about another, and r²SCAN+rVV10 mostly binds too strongly, so the true rate is probably higher, and may lie outside the range. A reaction may come first.", "150 °C": {"r²SCAN+rVV10": -24, "range_over_the_functionals": [-26, -17]}, "300 °C": {"r²SCAN+rVV10": -13, "range_over_the_functionals": [-15, -8]}}, "in_r²SCAN+rVV10": {"geometry": {"about": "A bond here is a distance within 0.4 Å of the sum of two covalent radii, or 0.3 Å with H.", "binding": "Its Al is bonded to 1 O of the surface; 1 of its Cl is bonded to 1 In of the surface.", "bonds_to_the_surface": {"adsorbate Al (which had bonds to 3 Cl) to surface O (which had bonds to 3 In)": {"ang": [1.76], "bond_index_ICOBI": [0.57]}, "adsorbate Cl (which had bonds to 1 Al) to surface In (which had bonds to 5 O)": {"ang": [2.71], "bond_index_ICOBI": [0.31]}}, "height_of_its_lowest_Cl_over_the_outermost_O_ang": 1.18, "its_most_changed_bonds_free_and_adsorbed_ang": {"Al–Cl": [[2.066, 2.3], [2.066, 2.101], [2.066, 2.096]]}, "angles_free_and_adsorbed_deg": {"at its bonded Al": [[120.0, 120.0, 120.0], [106.7, 107.7, 119.3]]}, "largest_move_in_the_slab_but_for_H_ang": {"O": 0.12}, "shortest_distance_to_its_periodic_images_ang": 11.25}, "parts_of_the_energy_eV": {"straining_the_slab": 0.46, "straining_the_adsorbate": 1.0, "joining_the_two_in_those_shapes": -4.81}, "rVV10's_term_within_the_whole_eV": -0.38, "bader_charges_e": {"net_on_the_adsorbate's_atoms": 0.05, "at_its_closest_bonds_before_and_after": {"adsorbate Al (which had bonds to 3 Cl)": [2.44, 2.5], "surface O (which had bonds to 3 In)": [-1.24, -1.48], "adsorbate Cl (which had bonds to 1 Al)": [-0.81, -0.79], "surface In (which had bonds to 5 O)": [1.89, 1.93]}}, "dipole_of_the_free_adsorbate_debye": 0.0, "shift_of_the_vacuum_level_on_adsorption_eV": 0.69, "vibrations": {"about": "Harmonic and unscaled. The slab is fixed but for atoms bonded to the adsorbate (unless 6.5 or more times as heavy as their partner), so some modes are partly the slab's. The zero-point change is with all of it fixed. The adsorbed list has only modes with over 12% of their kinetic energy on the adsorbate, so it may lack the Al–O stretching against the surface, in which mostly the slab's lighter atom moves. Modes against the surface are rough, and those under 100 cm⁻¹ aren't listed.", "free_per_cm": [626, 624, 385, 200, 146, 145], "adsorbed_per_cm": [749, 584, 471, 360, 330, 245, 178, 147, 145, 128], "change_of_zero_point_energy_on_adsorption_eV": 0.03}, "other_relaxed_structures": [{"binding": "Its Al is bonded to 1 O of the surface; 2 of its Cl are each bonded to 1 In of the surface.", "closest_bonds": ["adsorbate Al (which had bonds to 3 Cl) to surface O (which had bonds to 3 In), 1.76 Å", "adsorbate Cl (which had bonds to 1 Al) to surface In (which had bonds to 5 O), 2.70 Å"], "energy_from_the_same_zero_eV": -3.28}], "structure": {"about": "In Å, from the slab's nearest atom, with z along the outward normal.", "cell_ang": [[14.324, 0.0, 0.0], [-7.162, 12.405, 0.0], [0.0, 0.0, 29.0]], "adsorbate": ["Al 0.42 -0.44 1.65", "Cl 1.92 0.78 2.46", "Cl -1.28 -0.89 2.80", "Cl 1.38 -2.46 1.09"], "nearest_atoms_of_the_slab": ["O 0.00 0.00 0.00", "In -0.22 -2.02 -1.06", "O 1.55 -1.25 -1.96", "O 0.31 -3.96 -1.78", "In 3.63 -1.75 -1.39", "In 1.66 0.88 -1.28", "O 3.55 0.19 -0.64", "O 1.94 2.84 -0.52", "O 3.52 -3.83 -1.51", "In -1.76 1.02 -0.94", "In 1.83 -5.33 -1.21", "O -1.96 -3.11 -0.51", "O -3.49 0.06 -0.12"]}}, "orbital_levels_from_the_vacuum_eV": {"about": "A thin slab's edges differ from a thick crystal's, and may be those of either face. An empty level within 1.2 eV of the vacuum is left out.", "r²SCAN+rVV10": {"clean_slab_over_the_whole_zone": {"highest_filled": -6.5, "lowest_empty": -5.09}, "free_adsorbate": {"highest_filled": -8.32, "lowest_empty": -1.8}, "with_the_adsorbate_on_the_mesh": {"highest_filled": -7.2, "lowest_empty": -5.74, "shares_of_those_on_the_adsorbate": [0.01, 0.01]}}, "HSE06": {"clean_slab_over_the_whole_zone": {"highest_filled": -7.18, "lowest_empty": -4.79}, "free_adsorbate": {"highest_filled": -9.01, "lowest_empty": -1.85}, "with_the_adsorbate_on_the_mesh": {"highest_filled": -7.92, "lowest_empty": -5.48, "shares_of_those_on_the_adsorbate": [0.01, 0.01]}}}, "runs_below": "They are those on the slab with its adsorbate, and any that ran out of memory. The references' had like inputs, and are left out with their warnings. The first steps were stopped after six on purpose, which our DFT code can call a failure.", "run_times": ["relaxations with a learned potential, and not DFT (124 atoms): 21 s on one shared H100.", "search for poses with the learned potential PET-MAD-S 1.6.0 and D3 (124 atoms): 1,408 s on 16 vCPUs (AMD EPYC).", "r²SCAN+rVV10 first steps from several poses in our DFT code, 3 runs (124 atoms): 320 to 613 s each on 8 vCPUs (AMD EPYC).", "r²SCAN+rVV10 relaxation in our DFT code (124 atoms): 202 s on 8 vCPUs (AMD EPYC).", "r²SCAN+rVV10 forces at displaced structures, for vibrations, in our DFT code (124 atoms): 2,112 s on 8 vCPUs (AMD EPYC).", "r²SCAN+rVV10 single point in our DFT code, 2 runs (124 atoms): 129 to 182 s each on 16 vCPUs (AMD EPYC).", "rev-vdW-DF2 and RPBE single points in our DFT code (124 atoms): 86 s on 8 vCPUs (AMD EPYC).", "HSE06 single point in our DFT code (124 atoms): 18 s on one H200.", "ωB97M-V single point in our DFT code (124 atoms): 27 s on one H200."]}